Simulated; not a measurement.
{"formula": "Ti3AlC2", "space_group": "P6_3/mmc", "property": "the elastic constants, and the bulk, shear and Young's moduli", "method": {"name": "small strains, starting from the crystal as relaxed in OFR2", "program": "VASP 6.6.1", "run_in": "OFR2", "as_run": ["VASP strained the relaxed crystal, in OFR2."], "in_general": "The cell is strained slightly along each independent direction, its atoms are relaxed, and the elastic constants are read from the stresses, in the ground state's own method and magnetic order. The moduli are Hill's means for a dense polycrystal at 0 K. They say how a perfect crystal gives at first, and nothing of when it yields or breaks. Our DFT code, VASP or ABINIT gives the forces and stresses, and our own scripts fit the constants to them. Outside our DFT code they also relax the atoms, and they correct VASP's stress for its cutoff."}, "notes": ["VASP strained the relaxed crystal, in OFR2."], "values": {"bulk_modulus_in_GPa": 168, "shear_modulus_in_GPa": 135, "Young's_modulus_in_GPa": 320}, "structure": {"cell": {"a": 3.062, "c": 18.557}, "sites": [["Ti", "2a", 0, 0, 0], ["Ti", "4f", "1/3", "2/3", 0.1275], ["Al", "2b", 0, 0, 0.25], ["C", "4f", "1/3", "2/3", 0.5695]], "relaxed_in": "OFR2", "starting_structure": "a calculated one from the Materials Project"}, "notes_on_the_results": {"notes": ["Elastic constants in GPa (atoms relaxed under strains of about 2%, x along a and y in the plane of a and b): C₁₁ = 374, C₁₂ = 80.1, C₁₃ = 73.5, C₃₃ = 313, C₄₄ = 127.", "A polycrystal, by Hill's mean: bulk modulus 168 GPa, shear modulus 135 GPa, Young's modulus 320 GPa, Poisson's ratio 0.18."]}, "run_times": {"this_calculation": ["The learned potential PET-OMat, finite-difference Hessian to precondition DFT's relaxation, 4 runs (12 atoms): 11 to 12 s each on 4 vCPUs (AMD EPYC), summing to 47 s.", "VASP, OFR2 relaxation in a fixed cell for the elastic constants, 2 runs (12 atoms, 1,444 k-points): 21 min (3 steps) and 28 min (4 steps) on 16 vCPUs (AMD EPYC).", "VASP, OFR2 relaxation in a fixed cell for the elastic constants, 2 runs (12 atoms, 1,444 k-points, 3 steps): 36 to 40 min each on 32 vCPUs (AMD EPYC).", "Together these used 54 vCPU-hours."]}}